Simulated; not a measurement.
{"material": "amorphous SiO₂/largely crystalline HfO₂ with an oxide layer of 75% B and 25% Zr", "family": "dipole layers between amorphous silica and largely crystalline hafnia", "design": {"dopant": "B", "codopant": "Zr", "share": 25}, "added_cations_1e14_per_cm2": {"B": 5.44, "Zr": 1.81}, "method": "Learned potentials made this structure. NEP89 quenched the two films, and PET-MAD relaxed them, and then, with every mass set to 25 u, melted the middle of the stack at 5000 K, held it at 3200 K for 4.5 ps, cooled it to 1400 K in 9 ps and then to 100 K, and relaxed it. r²SCAN at 500 eV (PAW, Γ point, dipole correction) then relaxed it for up to 12 steps, towards 0.12 eV/Å. Atoms tagged 0 stayed where the potentials put them, and those tagged 2 moved as one body. The undoped stacks' and crystalline oxides' values were calculated beforehand in the DFT code, with the same PAW files. A threshold shift is the vacuum step of a blank, which is the same stack with a layer of HfO₂, less this stack's.", "check_against_measurements": "This method missed its check: for six elements, differences between mean shifts were 0.32 V off, where 0.25 was allowed and predicting no change gives 0.44. That supports a large change's direction, and not its size. The other quantities are unchecked. No measured shift was compared for B. No measured shift was compared for Zr.", "limits": "There is no silicon channel, gate metal or fixed charge, and the layer was put at the interface by hand. The potentials have no explicit long-range electrostatics. PET-MAD's energies favour large dipoles more than r²SCAN's do, so it probably exaggerates differences between layers. The slab's free faces can set its gap. The melt's height is fixed by an assumed volume for each oxide, which the added thickness mostly repeats.", "note": "This is one small glass. Its step scatters from glass to glass by 0.6 to 1.2 V, depending on the layer, so only the mean of many is a prediction. A state's shares are as the DFT code divides it among the atoms, and another division would give other shares.", "zero_of_the_shifts": "The blank only adds HfO₂ to HfO₂, which should shift nothing, yet its vacuum step lies 0.26 ± 0.05 V from that of the stack with no layer, for an unknown cause. So the zero of these shifts is unsure by about that much, and those from the blank were mostly more negative than the measured ones. This layer's mean shift is negative from the blank and positive from the stack with no layer, so the calculation doesn't show which way it moves a threshold.", "threshold_shift_of_all_cells_V": {"mean": -0.006, "standard_error": 0.083, "cells": 126, "mean_from_the_stack_with_no_layer": 0.252}, "r2SCAN": {"vacuum_step_hafnia_less_silica_eV": -0.556, "slab_gap_eV": 4.3, "highest_filled_state_shares": {"O": 0.95, "Si": 0.0, "Hf": 0.05, "B": 0.0, "Zr": 0.0}, "lowest_empty_state_shares": {"O": 0.44, "Si": 0.02, "Hf": 0.44, "B": 0.02, "Zr": 0.08}, "threshold_shift_V": -0.964, "largest_force_left_eV_per_angstrom": 0.082, "dopants": {"B": {"effective_coordination_number": 3.06, "oxygen_bond_angstrom": 1.386, "share_of_its_oxygens_on_Si": 0.44, "share_of_its_oxygens_on_Hf": 0.5}, "Zr": {"effective_coordination_number": 4.77, "oxygen_bond_angstrom": 2.048, "share_of_its_oxygens_on_Si": 0.11, "share_of_its_oxygens_on_Hf": 0.67}}, "Si_O_Si_bridges": 43, "oxygens_on_one_Si": 10, "O_O_bonds": 0}, "structure_from_the_learned_potentials": {"cell_angstrom": [10.5, 10.5, 29.0], "elements": "O Si O Si O O O Si O O Si Si O O Si Si O Si O Si O O O O O O Si O O Si Si O Si O O O O O O O O O Si O Si Si Si Si O O O O O O O O Si Si O O O O Si Si O O Si O O O O Si O O Hf O Hf O O O O O O O Hf Hf O Hf O O O O O O O O O O O Hf O Hf O O O Hf Hf O Hf O Hf O O O O Hf O O O O O Hf Hf Hf O Hf O Hf O O O O O Hf Hf O Hf Hf Hf O Hf O Hf O B O O B Zr O O O B O O Zr B O O O B O O B O", "tags": "100110101110011100010110001110011100100000011001011110001000101100111110121121111111111222122111222222212111222122212121222111112221211222211122111111111111111111111", "positions_angstrom": [[3.777, 9.726, 11.778], [8.084, 5.656, 6.674], [2.458, 1.23, 7.87], [8.3, 8.081, 14.571], [2.731, 5.349, 12.294], [4.621, 7.228, 5.579], [2.488, 2.95, 9.954], [8.967, 0.831, 7.258], [1.502, 7.681, 13.418], [4.049, 6.052, 9.972], [1.762, 2.068, 11.127], [7.81, 8.662, 6.876], [7.625, 8.585, 8.509], [8.546, 7.339, 10.596], [1.532, 6.446, 12.325], [6.58, 9.168, 9.611], [8.011, 5.58, 8.302], [2.859, 3.557, 5.841], [8.404, 7.239, 6.347], [0.143, 3.922, 13.026], [5.014, 1.647, 7.317], [0.822, 3.433, 14.372], [0.698, 3.028, 11.808], [6.356, 9.006, 6.244], [0.539, 3.223, 8.039], [4.599, 8.04, 8.042], [5.637, 2.709, 11.158], [8.656, 4.866, 10.722], [4.846, 4.114, 11.504], [5.016, 5.669, 5.993], [3.93, 6.607, 8.469], [5.578, 8.222, 10.436], [1.228, 7.389, 9.307], [0.27, 5.525, 12.705], [9.648, 1.973, 6.31], [4.716, 5.544, 7.571], [1.093, 0.878, 10.313], [10.43, 6.488, 9.026], [6.643, 5.344, 5.909], [5.637, 10.237, 8.832], [2.336, 6.854, 8.226], [2.965, 3.714, 7.452], [6.07, 1.26, 8.464], [6.993, 5.187, 13.021], [4.138, 5.588, 11.507], [10.417, 3.417, 6.52], [4.815, 8.59, 6.513], [8.674, 8.734, 11.414], [9.85, 0.458, 8.553], [7.526, 9.734, 10.816], [5.893, 9.168, 12.933], [9.138, 9.081, 15.585], [1.558, 7.176, 10.891], [3.967, 4.629, 5.246], [7.546, 1.38, 7.816], [0.984, 8.976, 9.118], [4.905, 8.512, 11.878], [3.644, 0.997, 6.728], [3.87, 9.921, 6.298], [9.304, 4.615, 6.289], [7.127, 2.923, 11.698], [1.226, 3.705, 5.537], [8.918, 6.065, 9.622], [7.946, 4.261, 12.081], [8.76, 9.914, 6.47], [3.258, 1.998, 5.481], [0.178, 10.223, 9.73], [4.553, 6.979, 12.318], [5.807, 2.383, 9.588], [9.055, 3.705, 13.13], [9.996, 9.576, 11.064], [2.073, 2.758, 8.405], [10.466, 8.798, 18.19], [3.33, 9.085, 21.932], [8.48, 3.574, 18.358], [8.596, 7.529, 19.951], [1.577, 7.971, 22.218], [3.565, 4.939, 18.525], [2.819, 10.17, 18.209], [3.663, 7.558, 17.826], [8.253, 10.133, 19.566], [9.951, 4.818, 19.062], [5.151, 2.394, 20.112], [7.014, 4.805, 18.956], [3.622, 1.3, 19.607], [3.136, 6.522, 19.683], [5.161, 10.317, 19.631], [10.328, 0.058, 23.32], [8.577, 4.156, 23.746], [5.076, 4.155, 23.754], [1.562, 5.33, 20.195], [8.579, 1.35, 23.695], [1.58, 9.41, 23.744], [5.014, 7.458, 20.06], [4.194, 1.614, 17.607], [9.064, 6.826, 17.445], [10.327, 9.086, 21.931], [8.576, 9.408, 23.746], [5.077, 6.598, 23.697], [3.329, 5.305, 23.322], [10.325, 1.308, 21.736], [3.33, 0.055, 23.323], [1.575, 6.599, 23.689], [8.359, 2.54, 20.064], [1.574, 1.351, 23.693], [1.359, 4.006, 18.673], [10.498, 6.711, 19.493], [6.229, 2.925, 15.232], [6.828, 0.056, 23.323], [3.33, 3.836, 21.932], [8.576, 2.72, 22.22], [1.961, 2.488, 19.785], [6.824, 3.836, 21.933], [3.329, 1.309, 21.74], [5.078, 9.406, 23.75], [0.932, 2.28, 15.952], [6.822, 6.559, 21.741], [4.944, 5.467, 15.68], [6.825, 9.087, 21.93], [10.38, 2.804, 17.575], [10.327, 6.558, 21.736], [8.576, 7.971, 22.22], [6.826, 5.304, 23.324], [1.754, 8.49, 17.466], [6.798, 10.136, 17.423], [8.408, 8.907, 18.076], [7.141, 2.114, 17.795], [5.097, 9.058, 18.097], [1.58, 4.157, 23.746], [3.329, 6.559, 21.739], [5.081, 1.349, 23.699], [1.672, 7.934, 20.024], [8.579, 6.597, 23.69], [3.257, 5.623, 16.665], [6.821, 6.536, 19.66], [10.329, 3.834, 21.931], [5.078, 7.968, 22.222], [1.579, 2.72, 22.219], [10.329, 5.305, 23.32], [1.415, 6.473, 17.914], [6.942, 1.095, 19.624], [6.659, 7.745, 18.056], [5.077, 2.718, 22.223], [6.826, 1.31, 21.739], [1.621, 7.934, 14.73], [4.388, 10.106, 16.434], [2.763, 1.367, 12.179], [10.295, 9.844, 15.4], [6.646, 4.758, 14.977], [1.002, 9.043, 15.411], [8.2, 4.766, 16.476], [10.283, 0.648, 15.406], [6.271, 9.488, 14.191], [6.759, 8.387, 14.916], [2.349, 7.246, 15.626], [5.944, 1.24, 16.324], [3.883, 0.605, 11.913], [8.686, 8.391, 13.026], [5.047, 1.311, 11.769], [2.378, 0.997, 16.179], [3.382, 0.509, 17.01], [8.528, 6.547, 15.089], [2.073, 3.98, 16.688], [8.662, 6.071, 16.429], [6.356, 0.23, 14.644]]}, "structure_after_r2SCAN": {"cell_angstrom": [10.5, 10.5, 29.0], "elements": "O Si O Si O O O Si O O Si Si O O Si Si O Si O Si O O O O O O Si O O Si Si O Si O O O O O O O O O Si O Si Si Si Si O O O O O O O O Si Si O O O O Si Si O O Si O O O O Si O O Hf O Hf O O O O O O O Hf Hf O Hf O O O O O O O O O O O Hf O Hf O O O Hf Hf O Hf O Hf O O O O Hf O O O O O Hf Hf Hf O Hf O Hf O O O O O Hf Hf O Hf Hf Hf O Hf O Hf O B O O B Zr O O O B O O Zr B O O O B O O B O", "tags": "100110101110011100010110001110011100100000011001011110001000101100111110121121111111111222122111222222212111222122212121222111112221211222211122111111111111111111111", "positions_angstrom": [[3.937, 9.742, 11.941], [8.084, 5.656, 6.674], [2.458, 1.23, 7.87], [8.794, 8.183, 14.518], [2.83, 5.279, 12.208], [4.621, 7.228, 5.579], [2.514, 2.962, 9.944], [8.967, 0.831, 7.258], [1.741, 7.562, 13.398], [4.126, 6.064, 9.963], [1.832, 2.044, 11.114], [7.81, 8.662, 6.876], [7.625, 8.585, 8.509], [8.553, 7.321, 10.576], [1.649, 6.388, 12.27], [6.589, 9.177, 9.622], [8.011, 5.58, 8.302], [2.859, 3.557, 5.841], [8.404, 7.239, 6.347], [0.276, 3.901, 13.023], [5.014, 1.647, 7.317], [1.062, 3.483, 14.325], [0.721, 2.944, 11.806], [6.356, 9.006, 6.244], [0.539, 3.223, 8.039], [4.599, 8.04, 8.042], [5.757, 2.709, 11.185], [8.848, 4.8, 10.632], [5.003, 4.134, 11.498], [5.016, 5.669, 5.993], [3.93, 6.607, 8.469], [5.61, 8.251, 10.49], [1.229, 7.391, 9.3], [0.372, 5.491, 12.635], [9.648, 1.973, 6.31], [4.716, 5.544, 7.571], [1.19, 0.86, 10.27], [10.43, 6.488, 9.026], [6.643, 5.344, 5.909], [5.637, 10.237, 8.832], [2.336, 6.854, 8.226], [2.965, 3.714, 7.452], [6.07, 1.26, 8.464], [7.262, 5.301, 12.849], [4.257, 5.583, 11.49], [10.417, 3.417, 6.52], [4.815, 8.59, 6.513], [8.736, 8.739, 11.356], [9.85, 0.458, 8.553], [7.555, 9.733, 10.815], [6.044, 9.017, 13.099], [9.849, 9.115, 15.376], [1.61, 7.165, 10.864], [3.967, 4.629, 5.246], [7.546, 1.38, 7.816], [0.984, 8.976, 9.118], [5.04, 8.499, 11.99], [3.644, 0.997, 6.728], [3.87, 9.921, 6.298], [9.304, 4.615, 6.289], [7.279, 2.919, 11.64], [1.226, 3.705, 5.537], [8.948, 6.059, 9.599], [8.121, 4.25, 11.984], [8.76, 9.914, 6.47], [3.258, 1.998, 5.481], [0.218, 10.248, 9.702], [4.634, 6.953, 12.341], [5.82, 2.352, 9.613], [9.168, 3.73, 13.152], [10.021, 9.621, 11.012], [2.073, 2.758, 8.405], [11.45, 8.832, 17.961], [4.398, 9.076, 21.653], [9.497, 3.574, 18.098], [9.636, 7.539, 19.682], [2.646, 7.962, 21.939], [4.446, 4.938, 18.184], [3.755, 10.242, 17.994], [4.632, 7.592, 17.547], [9.273, 10.153, 19.345], [10.989, 4.827, 18.758], [6.192, 2.382, 19.824], [8.052, 4.82, 18.723], [4.638, 1.289, 19.361], [4.172, 6.526, 19.402], [6.158, 10.304, 19.351], [11.397, 0.049, 23.042], [9.645, 4.146, 23.468], [6.144, 4.146, 23.475], [2.586, 5.351, 19.907], [9.648, 1.34, 23.417], [2.649, 9.4, 23.465], [6.054, 7.46, 19.762], [5.116, 1.659, 17.338], [10.072, 6.841, 17.165], [11.396, 9.076, 21.652], [9.645, 9.398, 23.468], [6.146, 6.589, 23.418], [4.398, 5.296, 23.044], [11.393, 1.299, 21.457], [4.398, 0.045, 23.044], [2.643, 6.59, 23.41], [9.391, 2.536, 19.784], [2.642, 1.342, 23.414], [2.391, 3.993, 18.418], [11.524, 6.707, 19.212], [6.972, 3.0, 15.075], [7.897, 0.047, 23.044], [4.399, 3.826, 21.653], [9.645, 2.711, 21.942], [3.0, 2.512, 19.563], [7.892, 3.827, 21.654], [4.398, 1.299, 21.462], [6.147, 9.397, 23.471], [1.784, 2.29, 15.734], [7.891, 6.55, 21.462], [5.83, 5.598, 15.538], [7.894, 9.078, 21.652], [11.39, 2.712, 17.414], [11.396, 6.548, 21.457], [9.645, 7.962, 21.941], [7.895, 5.295, 23.046], [2.736, 8.574, 17.244], [7.78, 10.206, 17.212], [9.416, 8.947, 17.859], [8.143, 2.158, 17.511], [6.118, 9.044, 17.818], [2.649, 4.148, 23.467], [4.398, 6.549, 21.46], [6.15, 1.34, 23.42], [2.73, 7.937, 19.726], [9.648, 6.587, 23.412], [4.07, 5.69, 16.362], [7.868, 6.552, 19.397], [11.397, 3.824, 21.652], [6.146, 7.959, 21.943], [2.648, 2.71, 21.94], [11.397, 5.296, 23.041], [2.385, 6.534, 17.606], [7.954, 1.112, 19.333], [7.7, 7.767, 17.79], [6.145, 2.709, 21.944], [7.895, 1.301, 21.46], [2.238, 7.943, 14.585], [5.306, 10.125, 16.212], [2.852, 1.369, 12.162], [11.035, 9.864, 15.229], [7.467, 4.82, 14.82], [1.729, 9.08, 15.259], [9.17, 4.76, 16.236], [11.052, 0.669, 15.262], [6.734, 9.528, 14.154], [7.297, 8.524, 14.974], [3.209, 7.371, 15.318], [6.845, 1.294, 16.094], [4.008, 0.624, 11.994], [8.916, 8.412, 12.936], [5.163, 1.35, 11.872], [3.266, 0.998, 15.936], [4.296, 0.546, 16.77], [9.055, 6.638, 14.97], [2.944, 4.0, 16.326], [9.522, 6.091, 16.223], [7.069, 0.306, 14.335]]}, "run_times": ["melt and quench of 2 cells with the learned potential PET-MAD, 64 runs (165 atoms): 2,003 to 8,393 s each on 4 vCPUs (AMD EPYC, Intel Xeon).", "r²SCAN relaxation, 128 runs (165 atoms): 113 to 844 s each on 16 vCPUs (AMD EPYC, Intel Xeon).", "HSE06 single point, 4 runs (165 atoms): 447 to 680 s each on 16 vCPUs (AMD EPYC, Intel Xeon)."]}